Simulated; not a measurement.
{"formula": "CdGe2Br6", "space_group": "C2/m", "property": "band gap", "method": {"name": "HSE06, without phonons or spin–orbit coupling, but for the values that name the coupling", "program": "dft", "known_error": "In our tests on 31 oxides and halides of Zn, Cd, Ga, In, Ge, Sn or Sb, HSE06's gap was nearly always narrower than the measured one, by 0.55 eV on average."}, "notes": ["HSE06's band edges were sought on its k-mesh, at points where the ground state's bands lie at or near their edges, and where its own levels pointed to a narrower gap. So a place that symmetry doesn't fix is usually taken from those bands, and is only rough.", "If this is a halide perovskite, its gap with the coupling is far too narrow: in our tests by 0.5 eV with germanium, and in static cubic cells by 1.1 to 2.1 with tin and 1.5 with lead.", "Coordinates of k are in the reciprocal axes of the conventional cell."], "values": {"band_gap_eV": 3.23, "gap_type": "indirect", "valence_top_at": "near k = (0.87, 0, 0.23)", "conduction_bottom_at": "zone-boundary point k = (1, 0, −0.5)", "least_direct_gap_eV": 3.3, "least_direct_gap_at": "zone-boundary point k = (1, 0, −0.5)", "band_gap_with_spin_orbit_eV": 3.2}, "structure": {"cell": {"a": 14.396, "b": 3.985, "c": 9.364, "beta": 103.65}, "sites": [["Cd", "2a", 0, 0, 0], ["Ge", "4i", 0.333, 0, 0.6653], ["Br", "4i", 0.0263, 0, 0.3052], ["Br", "4i", 0.3079, 0, 0.3591], ["Br", "4i", 0.3622, 0, 0.9741]], "relaxed_in": "r²SCAN+rVV10", "starting_structure": "a calculated one from the Alexandria database"}, "ground_state": {"method": "r²SCAN+rVV10", "program": "dft", "energy_above_hull_meV_per_atom": 13, "band_gap_eV": 2.71, "magnetic_order": "none"}, "notes_on_the_results": {"notes": ["At their nearest, the two edges' k-points lie 0.21 Å⁻¹ apart.", "The gap with spin–orbit coupling is HSE06's, less the 0.03 eV that the coupling takes from the gap in r²SCAN on this structure."]}, "run_times": {"this_property": ["HSE06 single point with band energies (9 atoms, 36 k-points, bands at 6 k-points): 15 s on 16 vCPUs (AMD EPYC).", "r²SCAN single point, 2 runs (9 atoms): 6 s (36 k-points) and 14 s (144 k-points) on 4 vCPUs.", "r²SCAN single point with band energies (9 atoms, 36 k-points, bands at 100 k-points): 5 s on 16 vCPUs (AMD EPYC).", "r²SCAN single point with band energies (9 atoms, 36 k-points, bands at 53 k-points): 10 s on 4 vCPUs (AMD EPYC).", "r²SCAN+SOC single point with band energies (9 atoms, 36 k-points, with a search for the band edges over many further k-points): 13 s on 16 vCPUs (AMD EPYC).", "Together these used 11 vCPU-minutes.", "Of these, the runs added for a study of the band edges with spin–orbit coupling (methods run: r²SCAN, r²SCAN+SOC) used 6.8 vCPU-minutes.", "A calculation may also rest on runs that weren't added for it."]}}